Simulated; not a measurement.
{"formula": "PuCdSb2", "space_group": "P4/nmm", "property": "Bader charges", "method": {"name": "r²SCAN+rVV10, with Bader's analysis of the density", "program": "our DFT code", "known_error": "In our tests on over 100 crystals, our DFT code's and VASP's mean charges of an element differed by 0.01 e in the median, and by about 0.3 e at most, in perchlorates, where our DFT code's match a calculation with all the electrons."}, "notes": ["Sites are numbered by element in the order of the structure's list, and are given only where an element's atoms differ by 0.05 e or more.", "A Bader charge is not an oxidation state: in a salt it's usually smaller, and in an alloy it also counts how the atoms share the space.", "Our own script averages the atoms' charges, and gives any maximum of the density on a bond between two like atoms of a non-metal or metalloid to those atoms.", "Electrons between the atoms, as in an electride, count as an atom's unless the density has a maximum there.", "The values leave out spin–orbit coupling.", "The remaining notes are on the crystal's structure and ground state.", "A partly filled 5f shell has several states in r²SCAN, and a calculation can end in one that is up to 0.1 eV per atom above the lowest, with another gap and another ranking of the magnetic orders. In our tests, r²SCAN's volumes for metals with moments on plutonium ran from 6% too small to 10% too large.", "The ground state's moments on plutonium are the spins alone, without the orbital moments that spin–orbit coupling brings. The real moments on plutonium, and their order, may be quite different, and in many such metals they vanish.", "DFT can miss strong correlation in the 5f bands of plutonium, so the real states at the Fermi level may be quite different.", "r²SCAN+rVV10 can give a metal moments that are too large, or that the real one lacks, and can choose the wrong order."], "caution": "The crystal's structure or ground state is in some doubt; see the notes after the results.", "structure": {"origin_choice": 2, "cell": {"a": 4.417, "c": 10.53}, "sites": [["Pu", "2c", 0.25, 0.25, 0.2699], ["Cd", "2a", 0.75, 0.25, 0], ["Sb", "2b", 0.75, 0.25, 0.5], ["Sb", "2c", 0.25, 0.25, 0.8051]], "relaxed_in": "r²SCAN+rVV10", "starting_structure": "a calculated one from the Alexandria database"}, "values": {"mean_charges_e": {"Pu": 1.22, "Cd": 0.07, "Sb": -0.64}, "charges_of_unlike_sites_e": {"Sb1": -0.53, "Sb2": -0.76}, "mean_basin_volumes_Å3": {"Pu": 22.8, "Cd": 21.2, "Sb": 29.4}}, "ground_state": {"method": "r²SCAN+rVV10", "program": "our DFT code", "energy_above_hull_meV_per_atom": 0, "magnetic_order": "antiferromagnetic"}, "notes_on_the_results": {"notes": ["The remaining notes are on the crystal's structure and ground state.", "Spin–orbit coupling takes the ground state's density of states at the Fermi level from 0.57 to 1.00 per eV per atom. So large a change may come from a sharp peak, and is then unreliable."]}, "run_times": {"this_property": ["Our DFT code, r²SCAN+rVV10 single point with Bader charges (16 atoms, 256 k-points, spin-polarised): 69 s on 16 vCPUs (Intel Xeon)."]}}